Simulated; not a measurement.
{"formula": "La5Si3O", "space_group": "P6_3/mcm", "property": "optical response and colour of a metal", "method": {"name": "r²SCAN", "program": "dft", "known_error": "In our tests on 21 metals, its reflectance near 633 nm missed the measured one by 4 percentage points in the median, but by 19 to 28 in copper, TiN and AuAl₂, and in an earlier test by 38 in VN."}, "notes": ["The spectrum is that of independent particles, without local fields or spin–orbit coupling. The free electrons' damping isn't calculated, but taken as 0.1 eV. The transitions between bands are smeared by 0.1 eV, and their lifetimes, which would smooth peaks and dips, are left out.", "A reflectance is a flat surface's at normal incidence, and the colour is that of its mirror reflection in daylight. They and ε are means over polarisations. The film is free-standing and has that mean ε, and the sunlight is AM1.5G. The sphere is far smaller than the wavelength, and a value for a range is a mean over photon energy. The dip is the lowest clear local minimum from 390 to 750 nm, and its place is only rough.", "r²SCAN misplaces the f levels of La, so the transitions from or to them are unreliable.", "The lowest plasmon is taken as the first energy at which ε₁ rises through zero with an ε₂ under 2, or under 5 if that zero is sharp. The strongest peak of energy loss can lie far higher. Over 8 eV ε₁ often grazes zero, so the plasmon can be many eV wide, and another zero could have counted. Its energy hasn't been tested against measurement."], "caution": "The crystal's structure or ground state is in some doubt; see the notes after the results.", "structure": {"cell": {"a": 8.952, "c": 6.72}, "sites": [["La", "4d", "1/3", "2/3", 0], ["La", "6g", 0.2296, 0, 0.25], ["Si", "6g", 0.6019, 0, 0.25], ["O", "2b", 0, 0, 0]], "relaxed_in": "r²SCAN", "starting_structure": "a guess, made by putting other elements into a known structure and scaling its cell"}, "values": {"unscreened_plasma_energy_of_free_electrons_eV": 1.87, "least_unscreened_plasma_energy_over_polarisations_eV": 1.64, "polarisation_of_plasmon_and_onset": "across c", "lowest_plasmon_eV": 12.69, "interband_onset_eV": null, "reflectance_percent": {"450 nm": 46, "550 nm": 44, "633 nm": 40, "650 nm": 39}, "permittivity_at_633_nm": {"ε1": 8.5, "ε2": 12}, "dip_in_reflectance": {"wavelength_nm": 710, "reflectance_percent": 38}, "interband_ε2": {"0.5 eV": 20, "0.75 eV": 23, "1 eV": 21, "1.25 eV": 21, "1.5 eV": 15, "2 eV": 13, "3 eV": 12, "5 eV": 8.7}, "colour_CIELAB": {"L*": 72, "a*": -4, "b*": -3, "C*": 5}, "sunlight_absorbed_by_an_opaque_piece_percent": 54, "daylight_through_a_10_nm_film_percent": 29, "width_of_hyperbolic_range_eV": 0.0, "absorption_of_a_small_sphere_in_water_um2_per_um3": {"400 to 700 nm": 14, "700 to 1350 nm": 6.6}, "mean_interband_ε2_from_800_to_2500_nm": 20}, "ground_state": {"method": "r²SCAN", "program": "dft", "energy_above_hull_meV_per_atom": 25, "magnetic_order": "none"}, "notes_on_the_results": {"notes": ["The free electrons' plasma energy is 1.87 eV (2.0 across c and 1.6 along c). The plasmon is given for light polarised across c, where the crystal conducts best. That polarisation's ε₁ first rises through zero at 0.47 eV, but with an ε₂ of 24 that is too damped to count as a plasmon. The lowest zero that is sharp, or has little loss, is the plasmon at 12.69 eV.", "Up to 8 eV, the mean ε₂ of the transitions between bands has a local peak of 17 at 2.5 eV. For light polarised across c, the ε₂ of the transitions between bands is already over 1 at 0.3 eV, the lowest energy that is looked at, so no onset is given. A clear window, in which it stays under 1 just above the plasmon, is looked for only where the plasmon lies under 5 eV.", "The absorption of a small sphere of it in water has no strong, clear peak between 0.5 and 5 eV, but rises to 51 μm² per μm³ by 5 eV. The sphere's plasmon needs ε₁ near −3.5 and a small ε₂.", "From 3.97 eV to 4.41 eV, ε₁ is negative for one polarisation and positive for another, and that is the widest of several such stretches. But to count as hyperbolic it has to be larger in size than ε₂ in both, and no such range is 0.05 eV wide. Within that stretch it comes nearest at 4.28 eV, where ε is 2.8 + 8.5i across c and −1.4 + 6.9i along c.", "The remaining notes are on the crystal's structure and ground state.", "Another structure of this formula, one from Alexandria in space group I4/mcm, lies 7 meV per atom below the crystal."]}, "run_times": {"this_property": ["r²SCAN single point with independent-particle optics (18 atoms, 175 k-points, 248 empty bands): 31 min on 16 vCPUs (AMD EPYC)."]}}